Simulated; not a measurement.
{"formula": "MnAl3", "space_group": "Pmmn", "property": "orbital make-up of the electronic states", "method": {"name": "r²SCAN, with Löwdin's projections of the states", "program": "our DFT code", "known_error": "In our tests on 61 crystals, our DFT code and VASP agreed within 0.05 eV on a centre and 1 point on a share nine times in ten, but another choice of orbitals often changes a share by 10 to 60% of itself, and typically moves a centre by 0.1 eV, or by 0.3 for an early metal's d and 0.7 for a metal's p."}, "notes": ["Our DFT code projects the states on free atoms' orbitals, made orthogonal by Löwdin's method, and our own script averages over energy, so counts and shares are approximate.", "A shell's centre is the mean energy of the middle 80% of its filled states, over all its element's atoms, and its marks are the means around their 10% and 90% points. Its count includes its share of the bonds, so a formally empty shell has one too.", "Energies are from the Fermi level, and states are counted down to −12 eV, or −17 for Al 3p. A shell may have gaps between its marks, so its centre is a mean and needn't be a level. Weight in a distant band can pull a mark far out, and the centre too.", "Densities of states are of both spins, and are converged to about 5%, except beside narrow peaks and in dips. Those at the Fermi level are averaged over about 0.1 eV, so beside a steep edge they take in its tail.", "The rest of the states lies in shells that aren't named, such as most elements' outer s, or in no orbital, as between the atoms. Most metals' empty p shells aren't projected on, so their neighbours' counts and shares take in part of that weight.", "The remaining notes are on the crystal's structure and ground state.", "r²SCAN can give a metal moments that are too large, or that the real one lacks, and can choose the wrong order."], "caution": "The crystal's structure or ground state is in some doubt; see the notes after the results.", "structure": {"origin_choice": 2, "cell": {"a": 4.583, "b": 5.268, "c": 4.754}, "sites": [["Mn", "2a", 0.25, 0.25, 0.1501], ["Al", "2b", 0.25, 0.75, 0.1459], ["Al", "4e", 0.25, 0.0009, 0.6585]], "relaxed_in": "r²SCAN", "starting_structure": "a calculated one from the Alexandria database"}, "values": {"filled_shells": {"Mn 3d": {"electrons_per_atom": 5.9, "centre_eV": -2.45, "lower_mark_eV": -4.3, "upper_mark_eV": -0.7}, "Al 3p": {"electrons_per_atom": 2.3, "centre_eV": -4.41, "lower_mark_eV": -8.7, "upper_mark_eV": -1.1}}, "states_at_the_fermi_level_per_eV_per_atom": 0.21, "mean_states_per_eV_per_atom_in_ranges_from_the_fermi_level": {"−1.5 to 0 eV": 0.46, "−0.3 to 0 eV": 0.32, "0 to 0.3 eV": 0.14, "0 to 1.5 eV": 0.48}, "shares_at_the_fermi_level_percent": {"Mn 3d": 49, "Al 3p": 32, "the rest": 18}, "states_at_the_fermi_level_per_eV_per_atom_of_its_element": {"Mn 3d": 0.42, "Al 3p": 0.091}}, "ground_state": {"method": "r²SCAN", "program": "our DFT code", "energy_above_hull_meV_per_atom": 20, "magnetic_order": "antiferromagnetic"}, "notes_on_the_results": {"notes": ["Within 1.5 eV of the Fermi level the density of states, per eV and atom and averaged over about 0.1 eV, is highest (0.83) at +1.15 eV. Within 1.5 eV of the Fermi level it is lowest (0.12) at +0.20 eV.", "The remaining notes are on the crystal's structure and ground state.", "Another structure of this formula, one built by analogy with a form of CrAl₃, in space group I4/mmm, lies 16 meV per atom below the crystal."]}, "run_times": {"this_property": ["Our DFT code, r²SCAN single point with density of states (16 atoms, 224 k-points, 1,274-point k-mesh for the density of states, spin-polarised): 37 s on 16 vCPUs (AMD EPYC)."]}}